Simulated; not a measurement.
{"formula": "NaAgCu2F8", "space_group": "I-4", "property": "relaxed structure and formation energy", "method": {"name": "r²SCAN+U (U = 3 eV on Cu)", "program": "dft", "known_error": "On oxides, oxysalts and halides of mono- and divalent Cu in our tests, each left out of the fit of its elements' energies, it missed measured formation enthalpies by 0.02 eV per atom on average. Its competing phases and elements may have used any of our builds. Put on one zero, their energies agreed within 0.13 meV per atom in nine of ten, but about one magnetic run in fifty ended in another state."}, "notes": ["A learned potential took the relaxation's first steps, and DFT finished it. No distortion of lower symmetry was looked for, except any that an order of spins or orbitals brings, so the crystal may be unstable against one.", "The hull is built from a list of measured and predicted phases of these elements, in the same method. Most of those were relaxed by a learned potential and then loosely by DFT, which in a few left the potential's cell as it was.", "The energies of the metals with a U, and of O₂, F₂ and Cl₂, each have a shift that is fitted to measured formation enthalpies.", "A label such as Cu1 counts that element's sites, in the structure's order.", "The formation energy is relative to bcc Na, fcc Ag, Cu's fitted energy and F₂'s fitted energy.", "Our list of phases has no other structure of this formula, so none was compared.", "r²SCAN+U can choose the wrong magnetic order, or give one to a crystal that really has none.", "Where Cu is beyond divalent, the gap and the moments can be false: r²SCAN with a U gave both to LaCuO₃, whose films are paramagnetic metals (Wang et al., arXiv:2504.07369, 2025)."], "caution": "Some of these results are doubtful; see the notes after them.", "values": {"formation_energy_eV_per_atom": -1.764, "energy_above_hull_meV_per_atom": 127, "band_gap_eV": 0.99, "gap_is_direct": false, "least_direct_gap_eV": 1.09, "density_g_per_cm3": 4.61, "volume_Å3_per_atom": 12.3, "magnetic_order": "ferrimagnetic", "kind_of_order_is_decided_in_this_method": true, "net_moment_μB_per_formula_unit": 0.0, "dimensions_of_bonding": 3, "is_polar": false, "nearest_neighbours_Å": {"Cu–F": 1.75, "Ag–F": 2.11, "Na–F": 2.29}, "neighbours": {"Na": "8 F (4 at 2.29 and 4 at 2.79 Å)", "Ag": "8 F (4 at 2.11 and 4 at 2.82 Å) [AgF₄ square]", "Cu1": "4 F at 1.75 Å [CuF₄ square]", "Cu2": "4 F at 1.89 Å [CuF₄ square]", "F1": "1 Cu at 1.75 Å, 1 Na at 2.29 Å and 1 Ag at 2.82 Å", "F2": "1 Cu at 1.89 Å, 1 Ag at 2.11 Å (Cu–F–Ag 145°) and 1 Na at 2.79 Å"}, "shortest_distances_of_other_pairs_Å": {"Na–Ag": 3.7, "Na–Cu": 3.7, "Ag–Cu": 3.7, "Cu–Cu": 3.7}, "lowest_mixture_of_other_formulas": [{"formula": "CuF2", "space_group": "P2_1/c", "share_of_atoms": 0.5, "formation_energy_eV_per_atom": -1.878, "structure_is_from": "the Materials Project"}, {"formula": "NaAgF4", "space_group": "I4/mcm", "share_of_atoms": 0.5, "formation_energy_eV_per_atom": -1.904, "structure_is_from": "the Materials Project"}], "energy_above_that_mixture_meV_per_atom": 127}, "structure": {"cell": {"a": 5.395, "c": 10.145}, "sites": [["Na", "2a", 0, 0, 0], ["Ag", "2c", 0, 0.5, 0.25], ["Cu", "2b", 0, 0, 0.5], ["Cu", "2d", 0, 0.5, 0.75], ["F", "8g", 0.126, 0.2995, 0.4974], ["F", "8g", 0.1582, 0.8115, 0.7578]], "relaxed_in": "r²SCAN+U (U = 3 eV on Cu)", "before_relaxation": {"source": "a calculated one from the Alexandria database", "space_group": "I-4", "cell": {"a": 5.518, "c": 10.463}, "sites": [["Na", "2a", 0, 0, 0], ["Ag", "2c", 0, 0.5, 0.25], ["Cu", "2b", 0, 0, 0.5], ["Cu", "2d", 0, 0.5, 0.75], ["F", "8g", 0.1252, 0.2983, 0.4914], ["F", "8g", 0.1427, 0.7984, 0.76]]}}, "notes_on_the_results": {"notes": ["Through its 8 F, Na shares edges with 4 Ag, and corners with 8 Cu. Through its 8 F, Ag shares edges with 4 Na, and corners with 8 Cu. Through its 4 F, each Cu shares corners with 4 Na and 4 Ag.", "Occupations of the d shells' natural orbitals, out of 1 for each spin, with U = 3 eV on Cu: Cu1, 0.99 × 3, 0.98, 0.53 in both spins; Cu2, majority 1.00 × 2, 0.99, 0.98, 0.97 and minority 1.00 × 2, 0.99, 0.98, 0.26.", "The electrons with a U may settle in several states, and this is the lowest that a search found in this cell.", "The band gap runs from the top of the valence bands at the zone-boundary point k = (0.5, 0.5, 0) in the spin of the positive moments to the bottom of the conduction bands at Γ in the other. The least direct gap within one spin lies at the zone-boundary point k = (0.5, 0.5, 0). Here k is in the reciprocal axes of the conventional cell.", "The crystal has moments on Ag, which has no U, and in our tests on such compounds the gap in r²SCAN+U was typically a third of HSE06's."]}, "run_times": {"relaxation_and_ground_state": ["The learned potential PET-MAD, first guess at the structure, which DFT may not use (12 atoms): 13 s on 4 vCPUs (AMD EPYC).", "r²SCAN+U single point, 11 runs: from 9 s to 29 s (both of those: 12 atoms, 75 k-points, spin-polarised) on 4 vCPUs, summing to 3.1 min.", "r²SCAN+U single point, 4 runs (24 atoms, spin-polarised, light settings): from 18 s (54 k-points) to 26 s (64 k-points) on 16 vCPUs, summing to 88 s.", "r²SCAN+U search for the lowest filling of the orbitals, 2 runs (12 atoms, 16 k-points, spin-polarised, light settings): 12 to 23 s each on 4 vCPUs (Intel Xeon).", "r²SCAN+U relaxation, 4 runs (spin-polarised): from 14 s (12 atoms, 245 k-points, 2 steps) to 51 s (12 atoms, 256 k-points, 2 steps) on 16 vCPUs (Intel Xeon), summing to 2.2 min.", "r²SCAN+U single point (24 atoms, 36 k-points, spin-polarised, light settings): 34 s on 4 vCPUs (AMD EPYC).", "r²SCAN+U single point with band energies (12 atoms, 256 k-points, bands at 126 k-points, spin-polarised): 26 s on 16 vCPUs (Intel Xeon).", "r²SCAN+U single point with band energies (12 atoms, 256 k-points, bands at 8 k-points, spin-polarised): 43 s on 4 vCPUs (Intel Xeon).", "Together these used 86 vCPU-minutes."]}}